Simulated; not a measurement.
{"formula": "CaZnOS", "space_group": "P6_3mc", "property": "relaxed structure and ground state", "method": {"name": "SCAN", "program": "VASP 6.6.1", "in_general": "The crystal is relaxed with density functional theory in VASP, a plane-wave PAW code, using SCAN, a meta-GGA functional, with spin. DFT starts from a learned potential's guess (PET-MAD or PET-OMat) where that lies near the starting structure, and from the starting structure too where the guess goes far. A few collinear magnetic orders are tried wherever a moment survives, and the relaxation keeps the starting symmetry unless such an order lowers it. All this is at 0 K, for perfectly ordered crystals, without zero-point energy, spin–orbit coupling, a Hubbard U or long-range dispersion forces. VASP gives the energies, forces and stresses, and our own optimiser moves the atoms and the cell, with the stress corrected for the finite cutoff."}, "structure": {"cell": {"a": 3.741, "c": 11.293}, "sites": [["Ca", "2b", "1/3", "2/3", 0], ["Zn", "2a", 0, 0, 0.2287], ["O", "2a", 0, 0, 0.0609], ["S", "2b", "1/3", "2/3", 0.3102]], "relaxed_in": "SCAN", "starting_structure": "a calculated one from the Materials Project", "before_relaxation": {"space_group": "P6_3mc", "cell": {"a": 3.779, "c": 11.515}, "sites": [["Ca", "2b", "1/3", "2/3", 0], ["Zn", "2a", 0, 0, 0.2287], ["O", "2a", 0, 0, 0.0609], ["S", "2b", "1/3", "2/3", 0.3107]]}}, "values": {"volume_Å3_per_atom": 17.11, "density_g_per_cm3": 3.72, "formation_energy_eV_per_atom": -2.091, "band_gap_eV": 3.38, "least_direct_gap_eV": 3.38, "magnetic_order": "none"}, "notes_on_the_results": {"notes": ["Relaxed CaZnOS: space group P6_3mc, 8 atoms in the primitive cell, 17.11 Å³ per atom, 3.72 g/cm³", "Neighbours: Ca has 3 O at 2.27 Å and 3 S at 3.04 Å [CaO₃S₃ octahedron, angles 76 to 111°; 1 more S at 3.50 Å]. Zn has 1 O at 1.90 Å and 3 S at 2.35 Å [ZnOS₃ tetrahedron, angles 106 to 113°]. O has 1 Zn at 1.90 Å and 3 Ca at 2.27 Å. S has 3 Zn at 2.35 Å and 3 Ca at 3.04 Å. The shortest Ca–Zn distance is 3.37 Å, Ca–Ca 3.74 Å and Zn–Zn 3.74 Å.", "Formation energy: −2.091 eV per atom, from fcc Ca (space group Fm-3m), hcp Zn (space group P6_3/mmc), O₂ molecules and orthorhombic S₈ (space group Fddd).", "Magnetism: no moments survive from a start with parallel spins.", "Band gap (SCAN): 3.38 eV, direct, at Γ."]}, "run_times": {"this_calculation": ["VASP, SCAN single point, 2 runs (8 atoms): 5.2 min (192 k-points) and 5.5 min (50 k-points, spin-polarised, light settings) on 4 vCPUs (AMD EPYC).", "The learned potential PET-OMat, finite-difference Hessian to precondition DFT's relaxation (8 atoms): 10 s on 4 vCPUs (Intel Xeon).", "VASP, SCAN relaxation (8 atoms, 50 k-points, 3 steps): 2.8 min on 16 vCPUs (AMD EPYC).", "VASP, SCAN single point with band energies (8 atoms, 72 k-points, bands at 66 k-points): 11 min on 4 vCPUs (AMD EPYC).", "Together these used 2.2 vCPU-hours."]}}